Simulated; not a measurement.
{"formula": "Na2AgCdCl5", "space_group": "Cmc2_1", "property": "electric field gradients and quadrupole couplings", "method": {"name": "r²SCAN+rVV10", "program": "dft", "known_error": "In our tests on 74 crystals, 83 quadrupole couplings of various elements lay typically 10% from the measured ones, and within 25% four times in five, though small ones can be far off."}, "notes": ["The gradients are for atoms at rest. Vzz is the tensor's principal value of largest size. A coupling is the size of eQVzz/h, for the isotope's tabulated quadrupole moment Q (Stone, IAEA, INDC(NDS)-0833, 2021). A site's number counts its element's sites in the structure's order.", "The remaining notes are on the crystal's structure and ground state.", "r²SCAN+rVV10 puts Cu's and Ag's filled d levels too high, so such a compound's gap is typically 1 to 2 eV too narrow, and can close."], "caution": "Some of these results are doubtful; see the notes after them.", "structure": {"cell": {"a": 3.855, "b": 16.224, "c": 13.62}, "sites": [["Na", "4a", 0, 0.0707, 0], ["Na", "4a", 0, 0.139, 0.3886], ["Ag", "4a", 0, 0.4448, 0.2242], ["Cd", "4a", 0, 0.244, 0.6253], ["Cl", "4a", 0, 0.0871, 0.5971], ["Cl", "4a", 0, 0.248, 0.984], ["Cl", "4a", 0, 0.2735, 0.2569], ["Cl", "4a", 0, 0.3981, 0.6386], ["Cl", "4a", 0, 0.488, 0.889]], "relaxed_in": "r²SCAN+rVV10", "starting_structure": "a calculated one from the Alexandria database"}, "values": {"sites": {"Na1": {"Vzz_1e21_V_per_m2": 0.62, "asymmetry": 0.25, "isotope": "23Na", "quadrupole_coupling_size_MHz": 1.56, "highest_NQR_line_MHz": 0.787}, "Na2": {"Vzz_1e21_V_per_m2": -0.6, "asymmetry": 0.62, "isotope": "23Na", "quadrupole_coupling_size_MHz": 1.5, "highest_NQR_line_MHz": 0.795}, "Ag": {"Vzz_1e21_V_per_m2": -7.53, "asymmetry": 0.22}, "Cd": {"Vzz_1e21_V_per_m2": -6.37, "asymmetry": 0.22}, "Cl1": {"Vzz_1e21_V_per_m2": 3.62, "asymmetry": 0.88, "Vzz_axis": "at 15° to its shortest bond (to Cd)", "isotope": "35Cl", "quadrupole_coupling_size_MHz": 7.14, "highest_NQR_line_MHz": 4.0}, "Cl2": {"Vzz_1e21_V_per_m2": -4.19, "asymmetry": 0.44, "Vzz_axis": "at 81° to its shortest bond (to Cd)", "isotope": "35Cl", "quadrupole_coupling_size_MHz": 8.27, "highest_NQR_line_MHz": 4.26}, "Cl3": {"Vzz_1e21_V_per_m2": -2.28, "asymmetry": 0.76, "Vzz_axis": "along b (towards a neighbouring Ag)", "isotope": "35Cl", "quadrupole_coupling_size_MHz": 4.51, "highest_NQR_line_MHz": 2.46}, "Cl4": {"Vzz_1e21_V_per_m2": 9.54, "asymmetry": 0.22, "Vzz_axis": "towards a neighbouring Cd", "isotope": "35Cl", "quadrupole_coupling_size_MHz": 18.8, "highest_NQR_line_MHz": 9.5}, "Cl5": {"Vzz_1e21_V_per_m2": 4.83, "asymmetry": 0.15, "Vzz_axis": "towards a neighbouring Ag", "isotope": "35Cl", "quadrupole_coupling_size_MHz": 9.55, "highest_NQR_line_MHz": 4.79}}}, "ground_state": {"method": "r²SCAN+rVV10", "program": "dft", "energy_above_hull_meV_per_atom": 42, "magnetic_order": "none"}, "notes_on_the_results": {"notes": ["By Löwdin's projections, Cl2's p orbital along the axis of Vzz holds 1.94 electrons, and the two across it 1.89 each on average; Cl4's p orbital along the axis of Vzz holds 1.82 electrons, and the two across it 1.94 each on average; Cl5's p orbital along the axis of Vzz holds 1.86 electrons, and the two across it 1.93 each on average. These counts move charge from anions to cations, so they compare only between sites with like neighbours, and to about 0.03 electron. In our tests an imbalance of under 0.2 electron followed the gradient poorly.", "Where the asymmetry is near 1, Vzz's sign and axis say little."]}, "run_times": {"this_property": ["r²SCAN+rVV10 single point with electric field gradients (18 atoms, 120 k-points): 25 s on 16 vCPUs (Intel Xeon).", "r²SCAN+rVV10 single point (18 atoms, 120 k-points): 33 s on 16 vCPUs (Intel Xeon).", "Together these used 15 vCPU-minutes."]}}